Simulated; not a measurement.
{"formula": "Ho2Ti2O7", "space_group": "Fd-3m", "property": "lattice thermal conductivity", "of": {"temperature_K": 600}, "method": {"name": "the phonons' Boltzmann equation with three-phonon, four-phonon and isotope scattering, and wave-like tunnelling between branches, on forces from r²SCAN", "program": "Our DFT code, phono3py 4.13 and FourPhonon 1.3, with our own scripts for the force constants", "known_error": "In our tests near 300 K, some in PBEsol, crystals that were too anharmonic for this method or had imaginary modes came out at 0.3 to 4 times the measured value."}, "notes": ["The crystal is taken as perfectly ordered, and any mixing of its elements on one kind of site, as in a solid solution, would usually lower the conductivity, and greatly if their masses differ widely.", "Wavevectors q are in the reciprocal axes of the conventional cell.", "Our tests of these vibrations against measurement had no crystal with a partly filled 4f shell in the core.", "The remaining notes are on the crystal's structure and ground state.", "A real form can lie above another if it is made at high pressure or temperature. DFT can also misrank two forms, as r²SCAN puts rutile above anatase, and hcp Co above bcc.", "Ho is calculated as trivalent, with its 4f electrons held in the core, so their moment and levels are left out. Its PAW file is pslibrary's, regenerated with an added f projector that was set by agreement with VASP.", "The gap in r²SCAN is usually too narrow, but the 4f levels that are left out, above all Pr's and Tb's, can really lie inside a wide gap, and make the real one narrower still."], "caution": "Some of these results are doubtful; see the notes after them.", "values": {"conductivity_W_per_m_K": null}, "structure": {"origin_choice": 2, "cell": {"a": 10.054}, "sites": [["Ho", "16c", 0, 0, 0], ["Ti", "16d", 0.5, 0.5, 0.5], ["O", "8a", 0.125, 0.125, 0.125], ["O", "48f", 0.4192, 0.125, 0.125]], "relaxed_in": "r²SCAN", "starting_structure": "a calculated one from the Materials Project"}, "ground_state": {"method": "r²SCAN", "program": "our DFT code", "energy_above_hull_meV_per_atom": 14, "magnetic_order_without_4f_moments": "none"}, "notes_on_the_results": {"notes": ["The conductivity isn't settled, since at 600 K the calculated widths of its phonons are on average 46.2% of their frequencies, counting none as over 100%, and we trust this perturbation theory only up to 8%. Without four-phonon scattering, whose calculated rates are unsure once they are so high, the mean width would be 26.4%. The fitted force constants give no imaginary phonon.", "The solution itself came to 1.52 W/(m K), as a mean over directions. That and the figures below may be far off, and count as no values. In our tests, crystals that were too anharmonic mostly came out at 0.4 to 0.9 times their measured conductivities, but CuI at 4 times. The force constants were fitted to the forces in 32 randomly displaced supercells, with Born charges found by perturbation theory in our DFT code with r²SCAN.", "The heat capacity is 3.34 MJ/(m³ K). In displacements as large as classical thermal motion's, the cubic forces are 19% of the harmonic ones. The strongest bonds set that figure, which says little of a loosely held atom. Over all the modes, most of which carry little heat, the phonons' widths are on average 46.2% of their frequencies, and would be 26.4% without four-phonon scattering. Four-phonon collisions make 38% of the scattering of those that carry the heat.", "Half of the heat is carried by phonons below 182 cm⁻¹, and nine tenths below 486, in a spectrum that reaches 814. Half is carried by free paths of over 0.17 nm, in modes that hold 6.9% of the heat capacity. Half is carried by phonons that are faster than 2.8 km/s, and half by those that live longer than 0.06 ps. These medians follow whichever modes still carry the heat, so more scattering can raise them.", "By frequency, in steps of 100 cm⁻¹ from zero, the shares of the heat are 15, 38, 12, 13, 13, 4 and 0%, with 5% above 700. By branch, counted from the lowest at each wavevector, the first 6 carry 0, 1, 2, 2, 2 and 5%, and the other 60 together 87%.", "These are the 8 modes with the largest shares of the heat on this mesh of 343 wavevectors, each with its number of equivalent wavevectors, its frequency, speed and lifetime, and their joint share: branch 6 at q = (1/7, 1/7, 1/7), ×8, 52 cm⁻¹, 5.0 km/s, 0.36 ps, 3.5%; branch 12 at q = (3/7, 3/7, 1/7), ×24, 120 cm⁻¹, 7.1 km/s, 0.07 ps, 2.5%; branch 11 at q = (6/7, 4/7, 0), ×24, 124 cm⁻¹, 5.4 km/s, 0.09 ps, 1.9%; branch 14 at q = (3/7, 1/7, 1/7), ×24, 123 cm⁻¹, 4.7 km/s, 0.09 ps, 1.7%; branch 13 at q = (3/7, 1/7, 1/7), ×24, 119 cm⁻¹, 5.2 km/s, 0.08 ps, 1.6%; branch 6 at q = (2/7, 0, 0), ×6, 59 cm⁻¹, 4.2 km/s, 0.33 ps, 1.6%; branch 12 at q = (4/7, 4/7, 2/7), ×24, 121 cm⁻¹, 6.3 km/s, 0.05 ps, 1.4%; branch 15 at q = (1/7, 1/7, 1/7), ×8, 117 cm⁻¹, 7.2 km/s, 0.11 ps, 1.3%. The modes nearest Γ also stand for the longer waves that the mesh misses, so their shares, and those of the lowest frequencies, depend on the mesh. The four-phonon rates are sampled at random, so the lifetime and share of a mode that is scattered mostly that way can be far off.", "It would be 12% higher without four-phonon scattering, the same with one isotope of each element, and the same by relaxation times. Tunnelling between modes gives 88% of it, or 1.3 W/(m K), which is left out of the shares of the heat above. In grains of 100 nm, whose walls scatter every phonon, it is 1.52 W/(m K), or 100% as much. That includes 1.3 W/(m K) of tunnelling, which was calculated again with the walls' scattering added to the modes' widths. Of the heat in those grains, tunnelling aside, half is carried below 183 cm⁻¹ and nine tenths below 486, and the lowest three branches carry 3%. Tunnelling isn't calculated again for the mean values without four-phonon scattering and with one isotope of each element, but is held at 1.3 W/(m K).", "By the fitted force constants, the lowest optical mode at Γ is 23 cm⁻¹, with 97% of its kinetic energy on Ho; and the lowest mode of the waves that double the cell, at L, is 25 cm⁻¹, moving the atoms mostly across the wavevector, with 100% of its kinetic energy on Ho. Under 40 cm⁻¹ the fit can be off by tens of cm⁻¹, and can hide a weak instability. A mode can be low because its atoms are heavy, so these shares needn't show which atom is held most loosely.", "At 600 K its phonons are strongly damped. Heat then also shifts their frequencies, which is left out, and can change the value by a third or more. The 4f levels of Ho, which scatter phonons and hold heat in a real crystal, are left out.", "A separate calculation of its harmonic spectrum, by frozen waves, found no imaginary mode at its own wavevectors.", "The remaining notes are on the crystal's structure and ground state.", "The crystal lies 14 meV per atom above another structure of this formula, one from the Materials Project in space group P2_1."]}, "run_times": {"this_property": ["Drawing of randomly displaced supercells: 1 s on 4 vCPUs (AMD EPYC).", "Our DFT code, r²SCAN single point, 24 runs: from 7 s (88 atoms, 4 k-points) to 29 s (110 atoms, 2×2×2 k-mesh) on 16 vCPUs, summing to 6.2 min.", "Our DFT code, r²SCAN single point, 12 runs: from 19 s (88 atoms, 2 k-points) to 26 s (66 atoms, 4 k-points) on 4 vCPUs (AMD EPYC), summing to 4.8 min.", "Our DFT code, r²SCAN DFPT permittivity and Born charges with their ground state (22 atoms, 4×4×4 k-mesh, 6×6×6 k-mesh for the field's response in a reduced basis): 1.8 min on 16 vCPUs (AMD EPYC).", "phono3py and FourPhonon, phonon Boltzmann transport with three-phonon scattering and randomly sampled four-phonon processes, after a fit of force constants to given forces (22 atoms, 343 three-phonon q-points): 75 s on 16 vCPUs (Intel Xeon).", "Together these used 2.8 vCPU-hours."]}}